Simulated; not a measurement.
{"formula": "Zr4Ir2N", "space_group": "Fd-3m", "property": "phonon-limited electrical resistivity", "method": {"name": "An attempt at harmonic phonons and their coupling to the electrons by linear response in r²SCAN, without spin–orbit coupling", "program": "dft", "known_error": "In our tests, several metals that have been made had an imaginary phonon in PBEsol, and of the 48 that didn't, three had one in r²SCAN."}, "structure": {"origin_choice": 2, "cell": {"a": 12.423}, "sites": [["Zr", "16c", 0, 0, 0], ["Zr", "48f", 0.4414, 0.125, 0.125], ["Ir", "32e", 0.2159, 0.2159, 0.2159], ["N", "16d", 0.5, 0.5, 0.5]], "relaxed_in": "r²SCAN", "starting_structure": "a calculated one from the Materials Project"}, "values": {"resistivity_300K_microohm_cm": null}, "ground_state": {"method": "r²SCAN", "program": "dft", "energy_above_hull_meV_per_atom": 0, "magnetic_order": "none"}, "notes_on_the_results": {"notes": ["No value is given. In r²SCAN it has an imaginary harmonic phonon, of 5.5i meV at Γ. The crystal may distort, or be held by its atoms' own motion, or the functional may be wrong. Over the three modes of that frequency, Ir has 57% of the atoms' mean square displacement and Zr 40%. Of the mean square motion between Ir and its nearest neighbours (Zr), 15% is along the bonds and the rest across them. Spin–orbit coupling is left out, which may matter with Ir."]}, "run_times": {"this_property": ["r²SCAN single point, 2 runs (28 atoms): 13 s (3×3×3 k-mesh) and 37 s (6×6×6 k-mesh) on 4 vCPUs (AMD EPYC).", "r²SCAN relaxation (28 atoms, 5×5×5 k-mesh, 2 steps): 6 s on 16 vCPUs (AMD EPYC).", "r²SCAN DFPT electron–phonon coupling with its ground state, Boltzmann resistivity and Eliashberg equations, stopped early after an imaginary phonon (28 atoms, 108 k-points, 4-point q-mesh): 5.5 min on 60 vCPUs (Intel Xeon).", "Together these used 5.5 vCPU-hours."]}}